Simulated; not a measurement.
{"material": "amorphous SiO₂/largely crystalline HfO₂ with an oxide layer of 75% Ge and 25% Ca", "family": "dipole layers between amorphous silica and largely crystalline hafnia", "design": {"dopant": "Ge", "codopant": "Ca", "share": 25}, "added_cations_1e14_per_cm2": {"Ca": 1.81, "Ge": 5.44}, "method": "Learned potentials made this structure. NEP89 quenched the two films, and PET-MAD relaxed them, and then, with every mass set to 25 u, melted the middle of the stack at 5000 K, held it at 3200 K for 4.5 ps, cooled it to 1400 K in 9 ps and then to 100 K, and relaxed it. r²SCAN at 500 eV (PAW, Γ point, dipole correction) then relaxed it for up to 12 steps, towards 0.12 eV/Å. Atoms tagged 0 stayed where the potentials put them, and those tagged 2 moved as one body. The undoped stacks' and crystalline oxides' values were calculated beforehand in the DFT code, with the same PAW files. A threshold shift is the vacuum step of a blank, which is the same stack with a layer of HfO₂, less this stack's.", "check_against_measurements": "This method missed its check: for six elements, differences between mean shifts were 0.32 V off, where 0.25 was allowed and predicting no change gives 0.44. That supports a large change's direction, and not its size. The other quantities are unchecked. No measured shift was compared for Ca. No measured shift was compared for Ge.", "limits": "There is no silicon channel, gate metal or fixed charge, and the layer was put at the interface by hand. The potentials have no explicit long-range electrostatics. PET-MAD's energies favour large dipoles more than r²SCAN's do, so it probably exaggerates differences between layers. The slab's free faces can set its gap. The melt's height is fixed by an assumed volume for each oxide, which the added thickness mostly repeats.", "note": "This is one small glass. Its step scatters from glass to glass by 0.6 to 1.2 V, depending on the layer, so only the mean of many is a prediction. A state's shares are as the DFT code divides it among the atoms, and another division would give other shares.", "zero_of_the_shifts": "The blank only adds HfO₂ to HfO₂, which should shift nothing, yet its vacuum step lies 0.26 ± 0.05 V from that of the stack with no layer, for an unknown cause. So the zero of these shifts is unsure by about that much, and those from the blank were mostly more negative than the measured ones. This layer's mean shift is negative from the blank and positive from the stack with no layer, so the calculation doesn't show which way it moves a threshold.", "threshold_shift_of_all_cells_V": {"mean": -0.26, "standard_error": 0.087, "cells": 128, "mean_from_the_stack_with_no_layer": 0.005}, "r2SCAN": {"vacuum_step_hafnia_less_silica_eV": -0.896, "slab_gap_eV": 4.074, "highest_filled_state_shares": {"O": 0.94, "Si": 0.0, "Hf": 0.02, "Ge": 0.03, "Ca": 0.01}, "lowest_empty_state_shares": {"O": 0.4, "Si": 0.0, "Hf": 0.59, "Ge": 0.01, "Ca": 0.0}, "threshold_shift_V": 0.442, "largest_force_left_eV_per_angstrom": 1.744, "dopants": {"Ca": {"effective_coordination_number": 5.45, "oxygen_bond_angstrom": 2.388, "share_of_its_oxygens_on_Si": 0.36, "share_of_its_oxygens_on_Hf": 0.82}, "Ge": {"effective_coordination_number": 4.07, "oxygen_bond_angstrom": 1.761, "share_of_its_oxygens_on_Si": 0.3, "share_of_its_oxygens_on_Hf": 0.61}}, "Si_O_Si_bridges": 42, "oxygens_on_one_Si": 12, "O_O_bonds": 0}, "structure_from_the_learned_potentials": {"cell_angstrom": [10.5, 10.5, 29.0], "elements": "O O Si Si Si O O O Si O O Si O O Si O Si O Si Si O O O O O Si O Si O O O O Si O Si Si O O Si O O O O Si O O O O O O Si O O Si O O O O O O Si O Si O Si Si O O O Si Si O O O O O O O Hf O O Hf O Hf O Hf Hf O Hf O Hf Hf O O Hf O O O Hf O O O O O O Hf O O Hf O O Hf O O Hf O Hf O Hf O Hf Hf Hf O Hf O Hf O O O Hf O O O O O O O O O Hf O O Hf Ge O O O Ge O O O Ca Ge Ge O O Ge Ca O O O O O Ge O", "tags": "1110001110011001101110100001111000000010001001111010111100111110101110002211112111212211122112112221222112211121111121111221221112121211221111121111111111111111111111", "positions_angstrom": [[5.543, 9.135, 10.42], [9.596, 0.807, 10.395], [0.743, 6.063, 10.927], [5.177, 0.056, 6.739], [10.236, 8.836, 7.125], [8.065, 0.122, 8.438], [5.785, 2.836, 12.555], [1.501, 0.048, 10.515], [0.301, 0.622, 11.475], [1.141, 4.42, 7.518], [4.697, 5.555, 5.558], [6.393, 1.364, 12.187], [0.751, 2.026, 12.147], [2.021, 5.082, 5.154], [1.091, 3.98, 5.952], [9.24, 0.222, 15.14], [4.765, 0.333, 14.282], [6.965, 6.523, 6.702], [9.082, 10.048, 9.534], [4.807, 5.136, 9.293], [1.072, 6.255, 9.338], [5.476, 10.496, 8.302], [8.15, 6.809, 9.095], [4.266, 1.364, 6.34], [8.49, 2.088, 6.709], [3.159, 6.142, 5.684], [2.283, 10.496, 5.368], [5.308, 0.118, 9.87], [1.928, 6.762, 11.764], [6.38, 1.112, 10.583], [5.022, 6.693, 9.66], [9.384, 10.019, 6.329], [2.674, 8.983, 5.882], [4.204, 9.258, 6.459], [2.622, 1.268, 6.352], [8.585, 3.684, 6.365], [8.774, 4.814, 7.546], [2.877, 6.382, 7.271], [2.347, 1.044, 9.526], [6.706, 0.15, 6.133], [2.934, 7.616, 5.0], [1.292, 8.655, 6.714], [10.468, 1.138, 17.227], [8.154, 0.487, 6.86], [1.854, 2.555, 5.774], [8.496, 8.969, 10.582], [3.228, 4.779, 9.212], [3.999, 1.616, 14.782], [5.264, 4.262, 10.567], [9.471, 7.399, 6.932], [4.633, 3.805, 11.978], [7.084, 4.106, 5.774], [6.997, 7.062, 11.364], [1.646, 3.108, 11.341], [5.325, 0.303, 12.768], [3.15, 3.116, 11.961], [10.009, 3.853, 5.519], [5.543, 4.683, 7.922], [4.497, 7.619, 12.149], [9.75, 6.666, 11.201], [8.397, 7.347, 10.597], [6.063, 0.076, 15.249], [9.5, 10.471, 16.698], [2.164, 1.002, 7.912], [5.526, 7.616, 10.915], [2.068, 5.464, 8.335], [0.834, 4.494, 11.343], [3.85, 0.794, 10.039], [4.225, 5.043, 12.998], [8.352, 6.4, 7.564], [6.032, 5.204, 6.448], [10.206, 9.215, 8.705], [9.37, 3.285, 22.355], [1.865, 10.146, 21.736], [2.377, 3.284, 18.233], [4.749, 3.703, 19.187], [2.236, 1.716, 20.11], [2.298, 5.065, 20.128], [3.307, 8.546, 22.185], [7.534, 6.015, 14.4], [7.645, 4.376, 20.344], [8.692, 8.328, 18.372], [9.949, 8.63, 24.0], [5.835, 3.643, 20.984], [1.895, 1.551, 23.661], [3.076, 1.509, 21.998], [3.335, 8.612, 18.326], [7.69, 7.606, 16.482], [5.966, 0.129, 17.188], [4.124, 3.328, 22.151], [8.682, 1.367, 22.151], [0.719, 10.463, 20.025], [10.374, 8.605, 19.718], [6.806, 4.702, 22.896], [5.927, 10.426, 21.047], [7.857, 1.105, 12.829], [9.761, 6.98, 22.114], [7.208, 7.692, 23.926], [5.932, 6.566, 22.975], [10.156, 8.992, 17.004], [9.876, 10.121, 21.86], [1.5, 3.502, 21.862], [1.976, 8.597, 23.815], [6.931, 1.884, 21.283], [9.985, 6.603, 18.126], [0.622, 6.872, 23.575], [1.719, 6.761, 21.876], [8.072, 10.182, 17.566], [6.019, 7.46, 19.979], [5.03, 5.658, 21.108], [1.888, 4.977, 23.884], [3.54, 5.214, 18.331], [6.756, 1.963, 17.247], [7.53, 6.755, 18.895], [0.115, 3.189, 16.297], [2.835, 8.144, 20.302], [8.715, 5.189, 22.116], [7.552, 9.06, 20.161], [0.882, 3.374, 19.824], [5.193, 7.289, 14.935], [0.942, 6.817, 19.93], [3.019, 5.122, 22.176], [0.507, 3.334, 23.556], [4.626, 9.056, 16.81], [8.378, 8.489, 22.521], [9.891, 1.369, 23.843], [0.736, 7.008, 16.368], [10.173, 5.153, 20.38], [6.009, 3.931, 15.191], [7.375, 10.282, 22.519], [6.188, 5.879, 15.864], [9.912, 5.16, 23.896], [2.015, 10.078, 18.573], [5.392, 8.337, 21.738], [7.414, 6.837, 21.536], [2.069, 6.792, 18.233], [3.937, 6.713, 23.236], [4.303, 10.47, 22.423], [4.154, 1.12, 17.633], [5.222, 9.436, 19.284], [8.669, 5.042, 18.744], [10.148, 1.671, 20.385], [4.692, 6.852, 18.603], [0.683, 10.219, 23.449], [3.714, 2.165, 18.934], [7.946, 8.763, 13.626], [7.444, 4.667, 17.215], [1.814, 2.543, 9.838], [8.773, 10.285, 13.531], [4.19, 5.208, 16.525], [0.879, 5.069, 16.162], [10.076, 3.643, 18.288], [3.458, 3.69, 14.965], [3.302, 6.586, 12.829], [8.345, 7.492, 14.793], [10.303, 10.152, 12.667], [4.686, 1.497, 20.363], [7.254, 3.184, 16.139], [2.294, 0.568, 16.045], [1.544, 2.482, 15.283], [3.598, 9.673, 14.367], [2.324, 8.398, 16.39], [8.837, 3.031, 15.455], [10.071, 7.33, 14.837], [3.776, 8.198, 15.304], [2.668, 6.988, 14.391]]}, "structure_after_r2SCAN": {"cell_angstrom": [10.5, 10.5, 29.0], "elements": "O O Si Si Si O O O Si O O Si O O Si O Si O Si Si O O O O O Si O Si O O O O Si O Si Si O O Si O O O O Si O O O O O O Si O O Si O O O O O O Si O Si O Si Si O O O Si Si O O O O O O O Hf O O Hf O Hf O Hf Hf O Hf O Hf Hf O O Hf O O O Hf O O O O O O Hf O O Hf O O Hf O O Hf O Hf O Hf O Hf Hf Hf O Hf O Hf O O O Hf O O O O O O O O O Hf O O Hf Ge O O O Ge O O O Ca Ge Ge O O Ge Ca O O O O O Ge O", "tags": "1110001110011001101110100001111000000010001001111010111100111110101110002211112111212211122112112221222112211121111121111221221112121211221111121111111111111111111111", "positions_angstrom": [[5.474, 9.09, 10.43], [9.554, 0.803, 10.426], [0.765, 6.088, 10.919], [5.177, 0.056, 6.739], [10.236, 8.836, 7.125], [8.065, 0.122, 8.438], [5.679, 2.79, 12.668], [1.449, 0.071, 10.572], [0.241, 0.65, 11.531], [1.141, 4.42, 7.518], [4.697, 5.555, 5.558], [6.299, 1.314, 12.303], [0.691, 2.075, 12.159], [2.021, 5.082, 5.154], [1.091, 3.98, 5.952], [9.186, 0.334, 15.348], [4.912, 0.016, 14.484], [6.965, 6.523, 6.702], [9.078, 10.044, 9.538], [4.806, 5.086, 9.317], [1.103, 6.289, 9.335], [5.476, 10.496, 8.302], [8.147, 6.799, 9.1], [4.266, 1.364, 6.34], [8.49, 2.088, 6.709], [3.159, 6.142, 5.684], [2.283, 10.496, 5.368], [5.266, 0.082, 9.879], [1.972, 6.742, 11.77], [6.293, 1.048, 10.7], [5.011, 6.631, 9.742], [9.384, 10.019, 6.329], [2.674, 8.983, 5.882], [4.204, 9.258, 6.459], [2.622, 1.268, 6.352], [8.585, 3.684, 6.365], [8.774, 4.814, 7.546], [2.877, 6.382, 7.271], [2.303, 1.027, 9.539], [6.706, 0.15, 6.133], [2.934, 7.616, 5.0], [1.292, 8.655, 6.714], [10.345, 1.275, 17.45], [8.154, 0.487, 6.86], [1.854, 2.555, 5.774], [8.484, 8.967, 10.577], [3.224, 4.754, 9.201], [4.58, 1.28, 15.531], [5.236, 4.187, 10.594], [9.471, 7.399, 6.932], [4.581, 3.779, 12.012], [7.084, 4.106, 5.774], [7.023, 7.061, 11.389], [1.608, 3.117, 11.332], [5.195, 0.304, 12.921], [3.109, 3.085, 11.955], [10.009, 3.853, 5.519], [5.543, 4.683, 7.922], [4.579, 7.56, 12.266], [9.78, 6.696, 11.194], [8.408, 7.347, 10.599], [6.252, -0.483, 15.258], [9.336, 10.608, 16.945], [2.164, 1.002, 7.912], [5.538, 7.582, 10.967], [2.068, 5.464, 8.335], [0.824, 4.514, 11.302], [3.806, 0.75, 10.033], [4.203, 5.0, 13.052], [8.352, 6.4, 7.564], [6.032, 5.204, 6.448], [10.206, 9.215, 8.705], [9.167, 3.399, 22.773], [1.661, 10.26, 22.154], [2.054, 3.29, 18.599], [4.37, 3.892, 19.64], [2.073, 1.849, 20.531], [2.014, 5.213, 20.427], [3.104, 8.66, 22.603], [7.281, 6.214, 14.695], [7.38, 4.505, 20.71], [8.408, 8.505, 18.727], [9.746, 8.743, 24.418], [5.593, 3.734, 21.355], [1.692, 1.665, 24.079], [2.873, 1.623, 22.416], [3.225, 8.758, 18.728], [7.614, 7.688, 16.811], [5.805, 0.499, 17.002], [3.921, 3.442, 22.569], [8.479, 1.48, 22.568], [0.586, 10.551, 20.408], [10.131, 8.787, 20.069], [6.603, 4.816, 23.314], [5.73, 10.506, 21.432], [7.745, 1.058, 12.988], [9.558, 7.093, 22.532], [7.005, 7.806, 24.344], [5.729, 6.68, 23.393], [9.97, 9.121, 17.326], [9.672, 10.235, 22.278], [1.297, 3.615, 22.28], [1.773, 8.711, 24.233], [6.734, 2.018, 21.712], [9.756, 6.744, 18.584], [0.418, 6.986, 23.993], [1.515, 6.875, 22.294], [7.875, 10.318, 17.772], [5.707, 7.491, 20.362], [4.81, 5.796, 21.534], [1.684, 5.09, 24.302], [3.049, 5.316, 18.44], [7.044, 2.046, 16.91], [7.241, 6.881, 19.214], [0.436, 3.279, 16.845], [2.494, 8.339, 20.736], [8.512, 5.303, 22.534], [7.284, 9.232, 20.451], [0.644, 3.497, 20.255], [4.968, 7.407, 15.666], [0.734, 6.992, 20.377], [2.816, 5.236, 22.594], [0.304, 3.448, 23.974], [4.268, 9.54, 17.171], [8.174, 8.603, 22.939], [9.688, 1.483, 24.261], [0.509, 7.154, 16.932], [9.914, 5.263, 20.823], [6.196, 4.097, 15.348], [7.172, 10.396, 22.937], [6.119, 5.982, 16.314], [9.708, 5.274, 24.314], [1.882, 10.269, 18.889], [5.189, 8.451, 22.156], [7.209, 6.976, 21.923], [1.821, 7.125, 18.683], [3.734, 6.826, 23.654], [4.1, 10.584, 22.841], [4.201, 1.528, 17.998], [4.839, 9.408, 19.857], [8.48, 5.175, 19.169], [9.996, 1.757, 20.778], [4.358, 6.924, 18.938], [0.48, 10.333, 23.867], [3.528, 2.32, 19.361], [8.171, 8.707, 13.8], [7.473, 4.758, 17.492], [1.777, 2.531, 9.837], [8.765, 10.328, 13.737], [4.259, 5.052, 16.935], [1.279, 5.266, 17.015], [9.913, 3.806, 18.672], [3.969, 3.472, 15.295], [3.316, 6.556, 12.871], [8.278, 7.541, 15.123], [10.247, 10.251, 12.779], [4.525, 1.628, 20.766], [7.603, 3.487, 16.185], [2.447, 0.587, 16.621], [1.908, 2.617, 15.805], [3.535, 9.615, 14.479], [2.136, 8.375, 16.601], [9.274, 3.522, 15.749], [9.955, 7.092, 15.311], [3.472, 8.167, 15.47], [2.652, 6.955, 14.404]]}, "run_times": ["melt and quench of 2 cells with the learned potential PET-MAD, 64 runs (166 atoms): 2,285 to 4,811 s each on 4 vCPUs (AMD EPYC, Intel Xeon).", "r²SCAN relaxation, 128 runs (166 atoms): 95 to 694 s each on 16 vCPUs (AMD EPYC, Intel Xeon).", "HSE06 single point, 4 runs (166 atoms): 393 to 558 s each on 16 vCPUs (AMD EPYC)."]}